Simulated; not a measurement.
{"formula": "La8Ru2C", "space_group": "C2/m", "property": "magnetic moments under pressure", "method": {"name": "r²SCAN, from cells of slightly less and more volume with the shape and atoms relaxed, at 0 K", "program": "dft", "known_error": "In our tests of r²SCAN on three strongly magnetic metals, the net moment's fall with pressure was within 12% of the measured one in two of them, but three times too small in YFe₂, and in 29 crystals whose d ln m/d ln V was 1 or more, another meta-GGA found no magnetic order in half, and typically differed by a factor of two in the rest."}, "caution": "The crystal's structure or ground state is in some doubt; see the notes after the results.", "values": {"log_moment_slope_with_log_volume": 4.92, "hydrostatic_bulk_modulus_GPa": 19.3}, "structure": {"cell": {"a": 19.327, "b": 3.877, "c": 9.06, "beta": 91.41}, "sites": [["La", "4i", 0.1009, 0, 0.5382], ["La", "4i", 0.1358, 0, 0.9554], ["La", "4i", 0.2728, 0, 0.6685], ["La", "4i", 0.4838, 0, 0.8045], ["Ru", "4i", 0.3469, 0, 0.2849], ["C", "2a", 0, 0, 0]], "relaxed_in": "r²SCAN", "starting_structure": "a calculated one from the Alexandria database"}, "ground_state": {"method": "r²SCAN", "program": "dft", "energy_above_hull_meV_per_atom": 87, "magnetic_order": "ferromagnetic"}, "notes_on_the_results": {"notes": ["With 0.5% less and more volume (steps of 0.005 in ln V), and the shape and atoms relaxed, in the same magnetic order, the pressure changes by +0.097 and −0.095 GPa, which is a bulk modulus of 19.3 GPa. Each 1% of volume changes a by 0.54%, b by 0.18% and c by 0.27%, and the angles too.", "The integral of the spin density's size, which is 0.23 μB per atom, changes by −2.38% when squeezed and by +2.54% when stretched, so d ln m/d ln V is 4.92. The net moment changes by −0.0006 and −0.0048 μB per formula unit.", "The usual steps of 2%, with a looser tolerance on the forces, were set aside, since their pressures changed unevenly and their spin densities changed unevenly. That may be the crystal's own response, in which case these results hold only for small changes of volume, or it may be numerical, as where a run ends in a higher electronic state.", "Its elastic constants, which are themselves uncertain, give a hydrostatic bulk modulus that differs by over 5%, so the modulus and any slopes are rough.", "The three cells that give the values were all relaxed in the DFT code. The run times, inputs and messages also cover those of the larger steps.", "The remaining notes are on the crystal's structure and ground state.", "Started from a learned potential's guess instead, DFT relaxes the crystal into another form, with space group C2/m and 31.74 Å³ per atom, which is 14 meV per atom lower, and which the energy above the hull doesn't count.", "DFT often gives a metal weak moments that the real one lacks, so this one's may not be real."]}, "run_times": {"this_property": ["r²SCAN relaxation in a fixed cell, 9 runs (11 atoms, 270 k-points, spin-polarised): from 2.5 min (4 steps) to 8.7 min (6 steps) on 16 vCPUs, summing to 57 min.", "r²SCAN relaxation in a fixed cell, 5 runs (11 atoms, 270 k-points, spin-polarised): from 4.1 min (4 steps) to 8.2 min (5 steps) on 16 vCPUs (Intel Xeon), summing to 32 min.", "Together these used 24 vCPU-hours."]}}